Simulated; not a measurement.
{"formula": "Ni2Rh7", "space_group": "P-31m", "property": "Bader charges", "method": {"name": "r²SCAN, with Bader's analysis of the density", "program": "our DFT code", "known_error": "In our tests on over 100 crystals, our DFT code's and VASP's mean charges of an element differed by 0.01 e in the median, and by about 0.3 e at most, in perchlorates, where our DFT code's match a calculation with all the electrons."}, "notes": ["A Bader charge is not an oxidation state: in a salt it's usually smaller, and in an alloy it also counts how the atoms share the space.", "Our own script averages the atoms' charges, and gives any maximum of the density on a bond between two like atoms of a non-metal or metalloid to those atoms.", "Electrons between the atoms, as in an electride, count as an atom's unless the density has a maximum there.", "The remaining notes are on the crystal's structure and ground state.", "r²SCAN can give a metal moments that are too large, or that the real one lacks, and can choose the wrong order."], "caution": "The crystal's structure or ground state is in some doubt; see the notes after the results.", "values": {"mean_charges_e": {"Ni": 0.25, "Rh": -0.07}, "mean_basin_volumes_Å3": {"Ni": 10.6, "Rh": 13.9}}, "structure": {"cell": {"a": 4.605, "c": 6.469}, "sites": [["Ni", "2c", "1/3", "2/3", 0], ["Rh", "1a", 0, 0, 0], ["Rh", "6k", 0.3335, 0, 0.3275]], "relaxed_in": "r²SCAN", "starting_structure": "a calculated one from the Alexandria database"}, "ground_state": {"method": "r²SCAN", "program": "our DFT code", "energy_above_hull_meV_per_atom": 37, "magnetic_order": "antiferromagnetic"}, "notes_on_the_results": {"notes": ["The remaining notes are on the crystal's structure and ground state.", "The ground state leaves out spin–orbit coupling, which is strong on Rh, and can change or remove the moments, and with them the order and any gap."]}, "run_times": {"this_property": ["Our DFT code, r²SCAN single point with Bader charges (18 atoms, 484 k-points, spin-polarised): 49 s on 16 vCPUs (AMD EPYC)."]}}